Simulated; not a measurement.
{"formula": "PbS2", "space_group": "I4/mcm", "property": "infrared spectrum", "method": {"name": "r²SCAN, from the harmonic vibrations at Γ and the Born charges", "program": "dft", "known_error": "In our tests of r²SCAN on 200 measured infrared and Raman lines of 41 crystals, half of the frequencies were within 1.6% and nine in ten within 7%, soft ones worst, but no intensity was compared with a measurement."}, "notes": ["Only a few kinds of bond are examined in naming a mode's motion, so it may also stretch others.", "The lines are at their harmonic, transverse frequencies. Stability away from Γ wasn't calculated. Intensities are areas, averaged over directions and for a mole of the formula as it's written. A relative one has the largest as 100, and is null where symmetry forbids the line. Brackets give the direction of the field that is absorbed. Only the main shares of the kinetic energy are given.", "The remaining notes are on the crystal's structure and ground state.", "Without spin–orbit coupling, the gap in r²SCAN of a compound of Pb, Bi or Po can be far wider than the real one, as it is in PbTe and Bi₂Te₃.", "With spin–orbit coupling a gap in r²SCAN is usually too narrow, so it needn't be nearer the real one than the gap without."], "caution": "Some of these results are doubtful; see the notes after them.", "values": {"infrared_active_lines": 3, "strongest_line_cm-1": null}, "structure": {"cell": {"a": 6.153, "c": 7.552}, "sites": [["Pb", "4a", 0, 0, 0.25], ["S", "8h", 0.1194, 0.6194, 0]], "relaxed_in": "r²SCAN", "starting_structure": "a calculated one from the Materials Project"}, "ground_state": {"method": "r²SCAN", "program": "dft", "energy_above_hull_meV_per_atom": 45, "magnetic_order": "none"}, "notes_on_the_results": {"notes": ["In r²SCAN the gap is only 0.28 eV, under the 0.3 eV that we ask of an infrared spectrum. So the spectrum's numbers are only as calculated, and none but the number of lines counts as a value.", "By symmetry, the optical modes are A1g + B1g + B2g + 2Eg, seen in Raman spectra alone; A2u + 2Eu, seen in infrared spectra alone; and 2A2g + B1u, seen in neither.", "The Born charges, as means over directions and each element's atoms, are 4.42 for Pb and −2.21 for S. A line's dipole needn't follow from the mean Born charges, since their principal values run from −3.17 to −1.11 for S.", "Spin–orbit coupling closes the gap in r²SCAN, so these values, which leave it out, may be far off."]}, "run_times": {"this_property": ["r²SCAN DFPT Γ-point phonons, permittivity and Born charges with their ground state (6 atoms, 144 k-points, 8×8×8 k-mesh for the density and further k-points of its own for the field's response): 34 s on 16 vCPUs (AMD EPYC).", "r²SCAN DFPT Γ-point phonons with their ground state (6 atoms, 9×9×9 k-mesh): 28 s on 16 vCPUs (AMD EPYC).", "Together these used 17 vCPU-minutes."]}}